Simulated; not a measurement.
{"formula": "Sr2CoO2Br2", "space_group": "I4/mmm", "property": "magnetic ground state among collinear orders", "method": {"name": "r²SCAN+U+rVV10 (U = 2.3 eV on Co)", "program": "dft", "known_error": "On oxides and halides with a U in our tests, it told rightly whether a magnet has a net moment or is an antiferromagnet in 158 of 184, missed measured ordered moments by 0.3 μB on average, and gave an order to 10 of 11 that really have none. Its competing phases and elements may have used one too. Put on one zero, their energies agreed within 0.13 meV per atom in nine of ten, but about one magnetic run in fifty ended in another state."}, "notes": ["The moments are spins alone, and a site's is that within a sphere whose radius is about 0.4 of its atom's shortest bond.", "In our tests on oxides, the gap in r²SCAN with a U missed measured ones by 0.5 eV on average, and was about as often too wide as too narrow."], "caution": "Some of these results are doubtful; see the notes after them.", "values": {"magnetic_order": "antiferromagnetic", "kind_of_order_is_decided_in_this_method": true, "net_moment_μB_per_formula_unit": 0.0, "site_moments_μB": {"Co": [2.48, -2.48]}, "list_of_orders": [{"order": "the ground state's order (spins opposed in all of the Co–Co pairs at 4.08 Å and half at 8.64 Å)", "energy_meV_per_magnetic_atom": -95}, {"order": "spins opposed in half of the Co–Co pairs at 4.08 Å and half at 8.64 Å", "energy_meV_per_magnetic_atom": -55}, {"order": "spins opposed in none of the Co–Co pairs at 4.08 Å and all at 8.64 Å", "energy_meV_per_magnetic_atom": 0.0}, {"order": "parallel spins", "energy_meV_per_magnetic_atom": 0}]}, "structure": {"cell": {"a": 4.075, "c": 16.321}, "sites": [["Sr", "4e", 0, 0, 0.401], ["Co", "2a", 0, 0, 0], ["O", "4c", 0, 0.5, 0], ["Br", "4e", 0, 0, 0.1777]], "relaxed_in": "r²SCAN+U+rVV10 (U = 2.3 eV on Co)", "starting_structure": "a calculated one from the Materials Project"}, "ground_state": {"method": "r²SCAN+U+rVV10", "program": "dft", "energy_above_hull_meV_per_atom": 0}, "notes_on_the_results": {"notes": ["By their coarse meshes of k-points, the list's energies can be several meV off.", "The crystal's strongest bonds, judged by their lengths, formed layers before its relaxation, and now form a three-dimensional network.", "Spins are opposed in all of the Co–Co pairs at 4.07 Å and in none at 5.76 Å. The spins form alternating (110) layers, 2.9 Å apart. The pairs that O bridges at over 140° are Co–O–Co at 4.07 Å (180°), all opposed.", "This is the lowest state found from five collinear starts. The list's distances and energies, per Co, are from rougher runs with fewer k-points, on the structure relaxed from parallel spins. With the two compared states relaxed and with the full k-points, this state lies 96 meV per Co below parallel spins. The list leaves out the state without moments, which lies at +1906.", "The electrons with a U may settle in several states, and this is the lowest that a search found in this cell."]}}